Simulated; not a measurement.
{"material": "amorphous Hf₅₂Ta₄₈ oxide", "nominal_atomic_percent": {"Hf": 16.05, "O": 69.14, "Ta": 14.81}, "how_its_cells_were_made": "The learned potential PET-MAD-S 1.6 cooled 6 melts of about 99 atoms (starting temperature 4400 to 4500 K) at 96 to 99 K/ps, with its pressure corrected to DFT's, to 45% of their starting temperature, and then to 300 K in a few ps. VASP, in r²SCAN+rVV10 without spin, then relaxed each glass's atoms and volume at 0 K. Springs kept the hot anions from pairing. So fast a quench leaves more disorder than a real glass has, and the composition may really crystallise or unmix.", "cell": "Number 4 of 6. One cell's values scatter about the glass's.", "atoms_in_the_cell": {"Hf": 16, "O": 67, "Ta": 14}, "structure": {"method": "A learned potential's quench, last relaxed in r²SCAN+rVV10 by our DFT code.", "cubic_cell_side_angstrom": 10.535, "positions_angstrom": {"Hf": [[9.45, 0.88, 2.53], [7.74, 9.42, 4.54], [4.91, 10.06, 6.49], [3.59, 5.65, 3.1], [6.55, 6.47, 1.95], [5.0, 1.67, 3.86], [9.46, 0.94, 6.38], [7.12, 3.39, 6.11], [3.91, 4.31, 6.37], [9.92, 7.64, 6.94], [1.39, 3.4, 0.39], [2.53, 7.56, 6.22], [6.67, 3.14, 0.9], [1.71, 10.24, 4.59], [9.45, 3.95, 8.9], [6.47, 9.91, 1.05]], "O": [[6.95, 7.63, 3.66], [3.59, 7.56, 2.38], [6.62, 7.75, 8.72], [4.3, 6.51, 5.62], [9.24, 0.45, 8.37], [2.79, 1.8, 9.67], [2.21, 4.44, 2.22], [3.5, 0.82, 7.24], [2.48, 4.81, 10.12], [10.21, 0.29, 0.81], [5.26, 2.79, 5.62], [5.64, 5.63, 3.69], [2.49, 2.06, 1.68], [4.61, 2.95, 0.39], [9.4, 8.53, 3.76], [0.91, 0.65, 6.33], [10.35, 5.41, 7.75], [3.01, 1.39, 4.18], [5.79, 2.95, 2.71], [7.75, 6.63, 6.54], [0.64, 1.17, 3.61], [8.11, 2.61, 9.77], [7.99, 10.02, 10.19], [2.53, 10.13, 0.93], [8.9, 9.39, 6.28], [2.25, 5.49, 6.63], [5.9, 5.06, 6.58], [1.36, 9.03, 3.0], [2.02, 3.11, 6.78], [8.49, 5.86, 9.42], [4.93, 0.42, 2.12], [0.54, 2.73, 9.2], [6.0, 0.26, 4.85], [9.92, 3.01, 6.84], [6.15, 8.54, 5.82], [4.28, 3.7, 8.25], [8.74, 0.78, 4.53], [4.82, 5.49, 1.29], [0.1, 3.01, 2.08], [2.1, 6.64, 4.24], [4.03, 8.51, 7.64], [0.81, 8.53, 5.39], [8.2, 3.81, 4.51], [0.83, 6.89, 1.76], [5.92, 8.01, 0.75], [8.51, 7.27, 1.15], [10.38, 6.23, 5.45], [7.71, 4.77, 1.79], [8.27, 2.36, 2.05], [0.41, 3.8, 4.41], [3.22, 7.67, 10.29], [9.66, 5.82, 3.12], [4.66, 9.95, 10.16], [1.21, 7.72, 7.66], [7.75, 10.15, 2.51], [6.25, 1.22, 0.05], [7.81, 4.25, 7.73], [1.11, 10.5, 8.84], [3.35, 9.34, 5.3], [9.45, 8.1, 8.97], [0.6, 8.38, 0.02], [10.35, 4.86, 0.12], [7.59, 1.71, 7.05], [3.23, 3.94, 4.39], [6.38, 4.65, 9.95], [6.07, 10.5, 8.07], [4.82, 6.18, 8.84]], "Ta": [[10.15, 9.86, 9.74], [3.79, 0.95, 0.56], [6.19, 6.72, 5.3], [6.84, 5.89, 8.4], [2.24, 8.28, 1.31], [4.78, 8.17, 9.36], [1.84, 2.86, 3.39], [1.95, 1.51, 7.93], [7.41, 0.93, 8.96], [0.59, 4.52, 6.27], [0.3, 7.31, 3.69], [9.84, 6.81, 0.05], [9.16, 4.08, 2.93], [4.31, 4.58, 9.94]]}}, "density": {"method": "The volume that VASP's r²SCAN+rVV10 gave after the learned potential's quench.", "known_error": "It was 4% from the measured density (root mean square) in 45 oxide glasses and dense films.", "g_per_cm3": 9.17}, "thermal_conductivity": {"method": "Calculated by the harmonic theory of Allen and Feldman, in r²SCAN+rVV10 without spin, by our plane-wave PAW DFT code. That relaxed the cell's atoms again at its volume, to 0.003 eV/Å, and found its force constants by perturbation theory, at 500 eV and Γ. They were interpolated to 4×4×4 wavevectors, with the long-ranged forces of the Born charges. A mode's diffusivity sums its couplings to the others by the heat flux, and we gave that sum's delta function a Gaussian's standard deviation of 1.2 meV, which is four spacings of the lower half of the modes. The modes have Bose–Einstein statistics, and the structure is frozen at every temperature. Anharmonicity, the long free paths of sound waves, any electrons' heat and a film's interfaces are left out.", "known_error": "It usually reads low, and it failed its check on films. For about 55 bulk oxide glasses at room temperature, it gave a median 0.8 of the measured value, and 0.65 to 1.1 for eight in ten. About a quarter of those were measured as diffusivities, which we multiplied by our own heat capacities. For 19 oxide and nitride films the median was 0.8 too, but that range was 0.5 to 1.6, and it predicted the changes between one laboratory's films no better than assuming none. In–Zn and In–Ga–Zn oxides read 0.45 to 0.75, and no oxide of Hf or Zr could be checked. Other temperatures are nearly unchecked, and the cold values can be much lower still, as Si₃N₄'s was at 100 K.", "at_300_k_w_per_m_k": 0.891, "along_x_y_and_z_at_300_k_w_per_m_k": [0.88, 0.877, 0.915], "by_temperature_w_per_m_k": {"100 K": 0.435, "150 K": 0.601, "200 K": 0.728, "250 K": 0.822, "300 K": 0.891, "400 K": 0.979, "500 K": 1.03, "600 K": 1.06}}, "dielectric_response": {"method": "Perturbation theory in r²SCAN+rVV10 by our DFT code, on a shifted 2×2×2 mesh, with the ions' part from the harmonic modes at Γ. One soft mode can dominate that part in a cell.", "known_error": "These weren't themselves checked against measurements. In 356 oxide cells both constants were a median 2% above those of a method in VASP, whose static constant erred by about 25% against measured oxides. That one was 1.6 to 1.8 times too high for five of nine films with much La or Zr, and only 0.4 to 0.6 of the four highest measured constants, those of Nb₂O₅, SrTa₂O₆, LaLuO₃ and a bismuth borate.", "electronic_dielectric_constant": 4.73, "static_dielectric_constant": 23.8, "mean_born_charges_e": {"Hf": 5.29, "O": -2.56, "Ta": 6.22}}, "run_times": ["r²SCAN+rVV10 relaxation, perturbation theory with a field and Allen–Feldman sums in our DFT code (97 atoms): 665 s on 16 vCPUs (AMD EPYC)."]}